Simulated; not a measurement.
{"formula": "MnNi8Al2", "space_group": "C2/m", "property": "electric field gradients and quadrupole couplings", "method": {"name": "r²SCAN", "program": "our DFT code", "known_error": "In our tests on 74 crystals, none a known magnet or with a U, 83 quadrupole couplings lay typically 10% from the measured ones, but small ones can be far off, and in four salts with nearly degenerate d orbitals Fe's Mössbauer splittings were mostly 1.6 to 3 times too large."}, "notes": ["The gradients are for atoms at rest. Vzz is the tensor's principal value of largest size. A coupling is the size of eQVzz/h, for the isotope's tabulated quadrupole moment Q (Stone, IAEA, INDC(NDS)-0833, 2021). A site's number counts its element's sites in the structure's order.", "The gradient at Ni1, Ni2, Ni3 and Ni4 is less sure than the known error says. In our repeats of gradients over 0.3 × 10²¹ V/m² that passed our other checks, our DFT code's and VASP's sizes differed by over a quarter at 17 of 48 sites of Ni and 12 of 44 of Ir, against 4% of all others.", "The gradients are those of the magnetic state, whose order, uneven filling of the orbitals or slight distortion can give a site a gradient or an asymmetry that the structure's symmetry forbids. Where it makes a site's atoms differ, the largest is given. An NQR line leaves out the hyperfine field of that order, which would split it.", "The remaining notes are on the crystal's structure and ground state.", "r²SCAN can give a metal moments that are too large, or that the real one lacks, and can choose the wrong order."], "caution": "Some of these results are doubtful; see the notes after them.", "structure": {"cell": {"a": 12.62, "b": 3.602, "c": 5.665, "beta": 107.13}, "sites": [["Mn", "2a", 0, 0, 0], ["Ni", "4i", 0.0926, 0, 0.4593], ["Ni", "4i", 0.1792, 0, 0.9105], ["Ni", "4i", 0.361, 0, 0.8118], ["Ni", "4i", 0.4582, 0, 0.2794], ["Al", "4i", 0.2758, 0, 0.3455]], "relaxed_in": "r²SCAN", "starting_structure": "a calculated one from the Alexandria database"}, "values": {"sites": {"Mn": {"Vzz_1e21_V_per_m2": -0.66, "asymmetry": 0.92, "isotope": "55Mn", "quadrupole_coupling_size_MHz": 5.27, "highest_NQR_line_MHz": 1.41}, "Ni1": {"Vzz_1e21_V_per_m2": -1.38, "asymmetry": 0.65, "isotope": "61Ni", "quadrupole_coupling_size_MHz": 5.42, "highest_NQR_line_MHz": 2.9}, "Ni2": {"Vzz_1e21_V_per_m2": 0.65, "asymmetry": 0.68, "isotope": "61Ni", "quadrupole_coupling_size_MHz": 2.57, "highest_NQR_line_MHz": 1.38}, "Ni3": {"Vzz_1e21_V_per_m2": -1.33, "asymmetry": 0.87, "isotope": "61Ni", "quadrupole_coupling_size_MHz": 5.23, "highest_NQR_line_MHz": 2.92}, "Ni4": {"Vzz_1e21_V_per_m2": 1.16, "asymmetry": 0.48, "isotope": "61Ni", "quadrupole_coupling_size_MHz": 4.53, "highest_NQR_line_MHz": 2.35}, "Al": {"Vzz_1e21_V_per_m2": -0.63, "asymmetry": 0.8, "Vzz_axis": "at 36° to its shortest bond (to Ni)", "isotope": "27Al", "quadrupole_coupling_size_MHz": 2.24, "highest_NQR_line_MHz": 0.612}}}, "ground_state": {"method": "r²SCAN", "program": "our DFT code", "energy_above_hull_meV_per_atom": 78, "magnetic_order": "ferromagnetic"}, "notes_on_the_results": {"notes": ["By Löwdin's projections, Al's p orbital along the axis of Vzz holds 0.95 electrons, and the two across it 0.85 each on average. These counts move charge from anions to cations, so they compare only between sites with like neighbours, and to about 0.03 electron. In our tests an imbalance of under 0.2 electron followed the gradient poorly.", "At Mn, Ni1, Ni2, Ni3 and Ni4, a coarser mesh of k-points may change the gradient by up to a quarter, or by 0.04 × 10²¹ V/m² where it is small.", "Where the asymmetry is near 1, Vzz's sign and axis say little."]}, "run_times": {"this_property": ["Our DFT code, r²SCAN single point with electric field gradients, 2 runs (11 atoms, spin-polarised): 68 s (800 k-points) and 2.3 min (1,617 k-points) on 16 vCPUs (AMD EPYC).", "Our DFT code, r²SCAN single point (11 atoms, 800 k-points, spin-polarised): 80 s on 16 vCPUs (AMD EPYC).", "Together these used 77 vCPU-minutes."]}}